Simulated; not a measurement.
{"formula": "La5Rh3Al2", "space_group": "I2_13", "property": "relaxed structure and formation energy", "method": {"name": "r²SCAN", "program": "dft", "known_error": "On alloys and other crystals with few anions or none in our tests, it missed measured formation enthalpies by 0.05 eV per atom and volumes by 1.5% on average. Its competing phases and elements may have used any of our builds. Put on one zero, their energies agreed within 0.13 meV per atom in nine of ten, but about one magnetic run in fifty ended in another state."}, "notes": ["A learned potential took the relaxation's first steps, and DFT finished it. No distortion of lower symmetry was looked for, except any that an order of spins or orbitals brings, so the crystal may be unstable against one.", "The hull is built from a list of measured and predicted phases of these elements, in the same method. Most of those were relaxed by a learned potential and then loosely by DFT, which in a few left the potential's cell as it was.", "In our tests the cohesive energies of 22 transition metals missed by 0.4 eV per atom on average, and a compound carries its elements' errors in proportion.", "The states at the Fermi level are averaged over about 0.1 eV.", "A label such as La1 counts that element's sites, in the structure's order.", "The formation energy is relative to double hcp La, fcc Rh and fcc Al.", "Our list of phases has no other structure of this formula, so none was compared."], "caution": "Some of these results are doubtful; see the notes after them.", "values": {"formation_energy_eV_per_atom": -0.717, "energy_above_hull_meV_per_atom": 0, "cohesive_energy_eV_per_atom": 5.03, "band_gap_eV": 0.0, "states_at_fermi_level_per_eV_per_atom": 0.98, "unenhanced_sommerfeld_coefficient_mJ_per_K2_per_mol_of_atoms": 2.31, "density_g_per_cm3": 6.96, "volume_Å3_per_atom": 25.23, "magnetic_order": "ferromagnetic", "kind_of_order_is_decided_in_this_method": true, "net_moment_μB_per_formula_unit": 1.31, "dimensions_of_bonding": 3, "is_polar": false, "nearest_neighbours_Å": {"Rh–Al": 2.65, "La–Rh": 2.82}, "neighbours": {"La1": "3 Rh at 3.00 Å, 1 Al at 3.29 Å and 9 La (3 at 3.59, 3 at 3.75 and 3 at 3.86 Å)", "La2": "4 Rh (2 at 2.82 and 2 at 3.46 Å, the nearest two 158° apart), 4 Al at 3.35 Å and 8 La (2 at 3.75, 2 at 3.86 and 4 at 3.99 Å)", "Rh": "2 Al at 2.65 Å and 6 La (2 at 2.82, 2 at 3.00 and 2 at 3.46 Å)", "Al": "3 Rh at 2.65 Å and 7 La (1 at 3.29 and 6 at 3.35 Å)"}, "lowest_mixture_of_other_formulas": [{"formula": "LaRhAl", "space_group": "Pnma", "share_of_atoms": 0.514, "formation_energy_eV_per_atom": -0.864, "structure_is_from": "the Materials Project"}, {"formula": "La7Rh3", "space_group": "P6_3mc", "share_of_atoms": 0.429, "formation_energy_eV_per_atom": -0.572, "structure_is_from": "the Materials Project"}, {"formula": "LaAl", "space_group": "Cmcm", "share_of_atoms": 0.057, "formation_energy_eV_per_atom": -0.466, "structure_is_from": "the Materials Project"}], "energy_above_that_mixture_meV_per_atom": -1}, "structure": {"cell": {"a": 10.03}, "sites": [["La", "8a", 0.1055, 0.1055, 0.1055], ["La", "12b", 0.4458, 0, 0.25], ["Rh", "12b", 0.8655, 0, 0.25], ["Al", "8a", 0.2947, 0.2947, 0.2947]], "relaxed_in": "r²SCAN", "before_relaxation": {"source": "a guess, made by putting other elements into another crystal's structure, and relaxing or resizing it with learned potentials", "space_group": "I2_13", "cell": {"a": 9.987}, "sites": [["La", "8a", 0.1048, 0.1048, 0.1048], ["La", "12b", 0.4451, 0, 0.25], ["Rh", "12b", 0.8699, 0, 0.25], ["Al", "8a", 0.2927, 0.2927, 0.2927]]}}, "notes_on_the_results": {"notes": ["The relaxed crystal is itself among the listed phases, one built by analogy with a form of La₅Ru₃Al₂.", "DFT often gives a metal weak moments that the real one lacks, so this one's may not be real."]}, "run_times": {"relaxation_and_ground_state": ["The learned potential PET-MAD, first guess at the structure, which DFT may not use (20 atoms): 25 s on 4 vCPUs (AMD EPYC).", "r²SCAN single point, 6 runs (20 atoms): from 21 s (4×4×4 k-mesh, light settings) to 62 s (4×4×4 k-mesh, spin-polarised, light settings) on 4 vCPUs (AMD EPYC), summing to 4.7 min.", "r²SCAN single point, 5 runs (20 atoms): from 15 s (6×6×6 k-mesh) to 57 s (4×4×4 k-mesh, spin-polarised, light settings) on 16 vCPUs (AMD EPYC), summing to 3.4 min.", "r²SCAN relaxation, 2 runs (20 atoms, 5 steps): 34 s (6×6×6 k-mesh) and 65 s (5×5×5 k-mesh, spin-polarised) on 16 vCPUs (AMD EPYC).", "r²SCAN single point with band energies (20 atoms, 6×6×6 k-mesh, bands at 35 k-points, spin-polarised): 74 s on 16 vCPUs (AMD EPYC).", "Together these used 2.0 vCPU-hours."]}}